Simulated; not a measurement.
{"material": "amorphous SiO₂/largely crystalline HfO₂ with an oxide layer of 75% C and 25% Lu", "family": "dipole layers between amorphous silica and largely crystalline hafnia", "design": {"dopant": "Lu", "codopant": "C", "share": 75}, "added_cations_1e14_per_cm2": {"C": 5.44, "Lu": 1.81}, "method": "Learned potentials made this structure. NEP89 quenched the two films, and PET-MAD relaxed them, and then, with every mass set to 25 u, melted the middle of the stack at 5000 K, held it at 3200 K for 4.5 ps, cooled it to 1400 K in 9 ps and then to 100 K, and relaxed it. r²SCAN at 500 eV (PAW, Γ point, dipole correction) then relaxed it for up to 12 steps, towards 0.12 eV/Å. Atoms tagged 0 stayed where the potentials put them, and those tagged 2 moved as one body. The undoped stacks' and crystalline oxides' values were calculated beforehand in the DFT code, with the same PAW files. A threshold shift is the vacuum step of a blank, which is the same stack with a layer of HfO₂, less this stack's. In trials with C alone, no chain of bonds joined the silica to the hafnia in 12 of 16 cells. The shift of such a cell is that of two separate faces with the oxide between them, and not of a bonded gate stack. About half of the carbon was free CO₂.", "check_against_measurements": "This method missed its check: for six elements, differences between mean shifts were 0.32 V off, where 0.25 was allowed and predicting no change gives 0.44. That supports a large change's direction, and not its size. The other quantities are unchecked. No measured shift was compared for C. No measured shift was compared for Lu.", "limits": "There is no silicon channel, gate metal or fixed charge, and the layer was put at the interface by hand. The potentials have no explicit long-range electrostatics. PET-MAD's energies favour large dipoles more than r²SCAN's do, so it probably exaggerates differences between layers. The slab's free faces can set its gap. The melt's height is fixed by an assumed volume for each oxide, which the added thickness mostly repeats.", "note": "This is one small glass. Its step scatters from glass to glass by 0.6 to 1.2 V, depending on the layer, so only the mean of many is a prediction. A state's shares are as the DFT code divides it among the atoms, and another division would give other shares.", "zero_of_the_shifts": "The blank only adds HfO₂ to HfO₂, which should shift nothing, yet its vacuum step lies 0.26 ± 0.05 V from that of the stack with no layer, for an unknown cause. So the zero of these shifts is unsure by about that much, and those from the blank were mostly more negative than the measured ones.", "threshold_shift_of_all_cells_V": {"mean": -0.466, "standard_error": 0.112, "cells": 119, "mean_from_the_stack_with_no_layer": -0.196}, "r2SCAN": {"vacuum_step_hafnia_less_silica_eV": -1.55, "slab_gap_eV": 4.49, "highest_filled_state_shares": {"O": 0.95, "Si": 0.0, "Hf": 0.05, "C": 0.0, "Lu": 0.0}, "lowest_empty_state_shares": {"O": 0.49, "Si": 0.0, "Hf": 0.2, "C": 0.28, "Lu": 0.02}, "threshold_shift_V": -0.094, "largest_force_left_eV_per_angstrom": 0.947, "dopants": {"C": {"effective_coordination_number": 2.0, "oxygen_bond_angstrom": 1.163, "share_of_its_oxygens_on_Si": 0.0, "share_of_its_oxygens_on_Hf": 0.0}, "Lu": {"effective_coordination_number": 4.63, "oxygen_bond_angstrom": 2.134, "share_of_its_oxygens_on_Si": 0.2, "share_of_its_oxygens_on_Hf": 0.6}}, "Si_O_Si_bridges": 47, "oxygens_on_one_Si": 2, "O_O_bonds": 0}, "structure_from_the_learned_potentials": {"cell_angstrom": [10.5, 10.5, 30.0], "elements": "O Si Si O O Si Si O O Si O O Si O O O O O Si O O O O O O O O O Si O O Si O O O Si Si O O O Si O O O Si O O Si O O Si Si Si O Si O O O O Si O O Si Si Si O Si Si O O O O O O Hf O Hf Hf O O O O Hf Hf O Hf O O O O O O Hf Hf O O Hf Hf O O Hf O O Hf Hf O O O O Hf Hf O O Hf O O Hf O O O O O Hf O O Hf O Hf O Hf O O O O Hf O O O Hf O O O O Hf O O O O C O O C O C O Lu O C O O O C O C O O Lu", "tags": "01110100000101101000111101010101000000001111011110100011100101011101100111221122212122111222121122112212222111121121112212121211122222121122112111111111111111111111111", "positions_angstrom": [[0.079, 10.281, 7.648], [6.222, 1.453, 11.232], [6.874, 6.175, 10.197], [1.065, 3.6, 9.792], [1.404, 2.57, 7.445], [7.019, 3.352, 9.056], [5.028, 10.358, 7.013], [2.867, 2.865, 5.334], [10.083, 4.404, 7.668], [9.795, 4.608, 6.057], [2.537, 8.238, 8.417], [9.031, 0.402, 17.294], [1.362, 2.436, 5.823], [8.854, 8.719, 11.502], [6.099, 10.344, 10.959], [9.0, 10.304, 5.489], [8.482, 6.454, 10.436], [5.268, 10.115, 8.592], [1.043, 3.939, 8.244], [8.203, 4.44, 5.705], [8.723, 9.082, 8.964], [5.736, 6.158, 11.381], [10.201, 2.693, 11.8], [0.623, 8.914, 10.156], [4.459, 1.349, 6.709], [0.263, 10.084, 12.614], [0.972, 0.906, 5.433], [4.33, 8.282, 10.475], [0.024, 10.211, 6.011], [1.168, 4.813, 12.122], [4.045, 9.175, 6.48], [3.48, 1.249, 11.993], [6.815, 3.069, 7.489], [0.403, 8.743, 5.49], [2.076, 5.134, 7.85], [9.358, 0.05, 8.701], [3.682, 5.298, 8.071], [0.218, 3.483, 5.296], [10.279, 6.094, 5.607], [7.656, 1.917, 5.37], [4.28, 6.699, 10.845], [1.479, 1.532, 18.664], [8.493, 3.164, 9.729], [2.384, 2.439, 11.73], [0.621, 7.326, 6.23], [3.935, 5.644, 9.639], [4.991, 1.887, 12.191], [4.789, 9.803, 10.123], [6.704, 7.734, 9.641], [2.228, 7.192, 6.019], [10.48, 8.846, 11.684], [4.264, 2.882, 6.18], [7.805, 0.562, 6.234], [8.265, 0.832, 7.78], [9.019, 2.12, 10.864], [6.049, 2.339, 9.866], [6.637, 4.918, 9.239], [6.435, 10.212, 6.23], [4.238, 3.925, 7.438], [1.522, 6.318, 11.645], [4.31, 6.599, 7.318], [1.276, 6.475, 10.047], [3.308, 7.849, 7.028], [1.122, 3.364, 11.378], [1.136, 7.787, 9.093], [9.645, 0.858, 10.047], [7.058, 3.302, 5.918], [8.232, 8.105, 10.13], [3.112, 6.538, 11.962], [5.545, 3.432, 5.301], [0.199, 7.421, 7.814], [7.734, 1.719, 11.782], [9.831, 5.627, 19.102], [4.451, 9.018, 19.072], [4.202, 3.709, 23.178], [0.321, 3.712, 24.652], [5.858, 8.973, 20.506], [3.204, 7.232, 19.458], [5.618, 5.464, 22.695], [3.088, 5.459, 22.89], [2.762, 0.208, 24.701], [9.74, 7.22, 21.1], [6.866, 1.958, 24.279], [0.69, 5.44, 20.574], [8.34, 5.46, 22.89], [6.867, 8.958, 24.279], [6.758, 2.512, 15.345], [1.745, 0.243, 20.895], [3.116, 3.633, 16.738], [8.012, 7.208, 24.702], [5.571, 3.712, 24.65], [5.615, 1.962, 22.693], [10.418, 1.79, 17.254], [1.617, 8.957, 24.28], [9.334, 4.784, 14.534], [2.026, 5.616, 19.024], [1.617, 5.458, 24.281], [4.204, 7.209, 23.18], [1.786, 7.225, 20.929], [9.801, 8.773, 19.073], [1.617, 1.958, 24.278], [0.321, 0.212, 24.652], [4.286, 1.851, 19.077], [9.454, 3.709, 23.178], [9.453, 7.211, 23.179], [0.32, 7.214, 24.655], [0.366, 1.963, 22.695], [9.366, 1.924, 19.32], [9.704, 0.071, 20.989], [8.458, 7.187, 19.513], [5.9, 5.415, 20.496], [3.089, 8.958, 22.89], [4.56, 5.61, 19.045], [8.655, 3.947, 19.105], [8.012, 0.208, 24.701], [1.683, 3.572, 20.575], [8.58, 10.416, 19.156], [4.481, 3.764, 21.022], [2.762, 7.206, 24.703], [3.088, 1.961, 22.889], [7.274, 8.797, 18.976], [8.339, 8.96, 22.89], [3.112, 0.156, 19.45], [2.763, 3.708, 24.704], [6.809, 2.834, 17.638], [9.453, 0.21, 23.177], [4.441, 0.168, 21.066], [5.649, 1.986, 20.595], [6.937, 3.506, 20.312], [4.202, 0.21, 23.178], [5.57, 0.213, 24.651], [0.368, 5.464, 22.696], [8.339, 1.96, 22.889], [5.57, 7.212, 24.654], [0.627, 8.922, 20.604], [0.367, 8.962, 22.694], [1.568, 8.696, 15.734], [6.883, 0.41, 20.264], [6.868, 5.458, 24.28], [5.618, 8.962, 22.696], [4.481, 7.259, 21.037], [7.335, 5.562, 18.95], [8.013, 3.708, 24.703], [0.475, 1.925, 20.577], [5.118, 5.635, 14.9], [6.977, 7.189, 20.896], [9.706, 3.806, 20.977], [0.798, 1.51, 15.547], [8.343, 7.717, 14.229], [7.405, 7.2, 13.796], [1.998, 8.944, 19.014], [6.805, 2.676, 16.48], [9.518, 3.526, 17.323], [10.371, 5.079, 14.945], [3.581, 0.29, 10.649], [3.249, 3.846, 19.166], [3.142, 3.49, 14.429], [4.808, 6.724, 14.662], [0.915, 5.403, 15.345], [0.619, 7.463, 12.363], [4.459, 7.815, 14.471], [3.122, 3.565, 15.572], [3.068, 0.478, 13.326], [2.231, 7.935, 16.303], [9.282, 8.218, 14.693], [2.898, 7.188, 16.869], [1.34, 0.049, 14.248]]}, "structure_after_r2SCAN": {"cell_angstrom": [10.5, 10.5, 30.0], "elements": "O Si Si O O Si Si O O Si O O Si O O O O O Si O O O O O O O O O Si O O Si O O O Si Si O O O Si O O O Si O O Si O O Si Si Si O Si O O O O Si O O Si Si Si O Si Si O O O O O O Hf O Hf Hf O O O O Hf Hf O Hf O O O O O O Hf Hf O O Hf Hf O O Hf O O Hf Hf O O O O Hf Hf O O Hf O O Hf O O O O O Hf O O Hf O Hf O Hf O O O O Hf O O O Hf O O O O Hf O O O O C O O C O C O Lu O C O O O C O C O O Lu", "tags": "01110100000101101000111101010101000000001111011110100011100101011101100111221122212122111222121122112212222111121121112212121211122222121122112111111111111111111111111", "positions_angstrom": [[0.079, 10.281, 7.648], [6.252, 1.459, 11.224], [6.898, 6.18, 10.2], [1.094, 3.589, 9.792], [1.404, 2.57, 7.445], [7.044, 3.354, 9.052], [5.028, 10.358, 7.013], [2.867, 2.865, 5.334], [10.083, 4.404, 7.668], [9.795, 4.608, 6.057], [2.537, 8.238, 8.417], [9.405, 0.06, 17.31], [1.362, 2.436, 5.823], [8.87, 8.744, 11.517], [6.116, 10.348, 10.958], [9.0, 10.304, 5.489], [8.497, 6.464, 10.472], [5.268, 10.115, 8.592], [1.043, 3.939, 8.244], [8.203, 4.44, 5.705], [8.739, 9.08, 8.977], [5.753, 6.166, 11.379], [10.221, 2.69, 11.8], [0.634, 8.89, 10.174], [4.459, 1.349, 6.709], [0.367, 10.002, 12.681], [0.972, 0.906, 5.433], [4.349, 8.296, 10.482], [0.024, 10.211, 6.011], [1.208, 4.794, 12.127], [4.045, 9.175, 6.48], [3.526, 1.253, 11.957], [6.815, 3.069, 7.489], [0.403, 8.743, 5.49], [2.076, 5.134, 7.85], [9.358, 0.05, 8.701], [3.682, 5.298, 8.071], [0.218, 3.483, 5.296], [10.279, 6.094, 5.607], [7.656, 1.917, 5.37], [4.293, 6.71, 10.842], [1.881, 1.199, 18.694], [8.517, 3.165, 9.726], [2.41, 2.429, 11.747], [0.621, 7.326, 6.23], [3.951, 5.652, 9.637], [5.023, 1.908, 12.173], [4.806, 9.814, 10.118], [6.731, 7.734, 9.639], [2.228, 7.192, 6.019], [10.497, 8.819, 11.703], [4.264, 2.882, 6.18], [7.805, 0.562, 6.234], [8.265, 0.832, 7.78], [9.042, 2.12, 10.862], [6.08, 2.335, 9.856], [6.666, 4.921, 9.246], [6.435, 10.212, 6.23], [4.238, 3.925, 7.438], [1.535, 6.297, 11.638], [4.31, 6.599, 7.318], [1.28, 6.459, 10.043], [3.308, 7.849, 7.028], [1.145, 3.349, 11.381], [1.14, 7.776, 9.094], [9.66, 0.855, 10.046], [7.058, 3.302, 5.918], [8.251, 8.111, 10.152], [3.117, 6.56, 11.952], [5.545, 3.432, 5.301], [0.199, 7.421, 7.814], [7.758, 1.72, 11.778], [10.241, 5.29, 19.116], [4.869, 8.678, 19.084], [4.627, 3.358, 23.195], [0.745, 3.361, 24.67], [6.264, 8.624, 20.522], [3.617, 6.887, 19.463], [6.042, 5.113, 22.713], [3.513, 5.108, 22.907], [3.187, -0.143, 24.718], [10.163, 6.873, 21.118], [7.29, 1.607, 24.296], [1.105, 5.104, 20.582], [8.764, 5.108, 22.908], [7.291, 8.606, 24.296], [7.8, 2.17, 15.208], [2.162, -0.104, 20.909], [3.482, 3.228, 16.761], [8.436, 6.856, 24.72], [5.996, 3.361, 24.668], [6.04, 1.611, 22.71], [10.814, 1.444, 17.303], [2.042, 8.605, 24.297], [9.62, 5.336, 15.147], [2.433, 5.28, 19.009], [2.041, 5.107, 24.298], [4.628, 6.858, 23.197], [2.205, 6.88, 20.931], [10.205, 8.434, 19.092], [2.041, 1.607, 24.296], [0.746, -0.139, 24.669], [4.693, 1.499, 19.09], [9.879, 3.358, 23.196], [9.878, 6.859, 23.196], [0.745, 6.862, 24.672], [0.791, 1.612, 22.712], [9.78, 1.581, 19.334], [10.118, -0.27, 21.003], [8.862, 6.844, 19.548], [6.309, 5.063, 20.508], [3.514, 8.607, 22.908], [4.976, 5.252, 19.062], [9.07, 3.607, 19.123], [8.437, -0.144, 24.718], [2.094, 3.237, 20.594], [8.978, 10.07, 19.184], [4.903, 3.412, 21.037], [3.186, 6.855, 24.72], [3.513, 1.61, 22.907], [7.676, 8.45, 18.999], [8.763, 8.608, 22.908], [3.52, -0.192, 19.458], [3.187, 3.357, 24.721], [7.208, 2.572, 17.42], [9.877, -0.141, 23.195], [4.85, -0.184, 21.078], [6.049, 1.629, 20.61], [7.338, 3.129, 20.264], [4.626, -0.142, 23.195], [5.995, -0.138, 24.668], [0.792, 5.112, 22.713], [8.764, 1.609, 22.906], [5.995, 6.861, 24.671], [1.043, 8.577, 20.612], [0.792, 8.611, 22.712], [2.738, 8.568, 15.578], [7.293, 0.06, 20.29], [7.292, 5.107, 24.297], [6.042, 8.611, 22.713], [4.896, 6.907, 21.042], [7.746, 5.218, 18.984], [8.437, 3.357, 24.72], [0.89, 1.581, 20.599], [6.175, 5.003, 14.511], [7.391, 6.842, 20.926], [10.115, 3.463, 20.989], [1.238, 1.197, 15.619], [9.283, 8.394, 15.085], [8.177, 8.143, 14.857], [2.407, 8.599, 19.019], [7.53, 2.373, 16.31], [9.963, 3.201, 17.348], [10.737, 5.385, 15.447], [3.609, 0.33, 10.592], [3.658, 3.491, 19.18], [3.257, 3.496, 14.466], [5.699, 6.057, 14.396], [1.364, 5.482, 15.734], [0.605, 7.415, 12.375], [5.21, 7.112, 14.312], [3.354, 3.352, 15.603], [3.19, 0.386, 13.241], [3.242, 7.76, 16.243], [10.419, 8.605, 15.325], [3.753, 6.942, 16.885], [1.595, -0.271, 14.286]]}, "run_times": ["melt and quench of 2 cells with the learned potential PET-MAD, 64 runs (167 atoms): 2,391 to 5,762 s each on 4 vCPUs (AMD EPYC, Intel Xeon).", "r²SCAN relaxation, 122 runs (167 atoms): 195 to 1,183 s each on 16 vCPUs (AMD EPYC, Intel Xeon).", "HSE06 single point, 4 runs (167 atoms): 502 to 599 s each on 16 vCPUs (AMD EPYC).", "r²SCAN relaxation (167 atoms): 534 s on 16 vCPUs (AMD EPYC)."]}